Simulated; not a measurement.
{"formula": "Ag2CdGeS4", "space_group": "I-42m", "property": "infrared spectrum", "method": {"name": "r²SCAN, from the harmonic vibrations at Γ and the Born charges", "program": "dft", "known_error": "In our tests of r²SCAN on 200 measured infrared and Raman lines of 41 crystals, half of the frequencies were within 1.6% and nine in ten within 7%, soft ones worst, but no intensity was compared with a measurement."}, "notes": ["By symmetry, the optical modes are 2A1 + 2B1, seen in Raman spectra alone; 4B2 + 6E, seen in both Raman and infrared spectra; and A2, seen in neither.", "Only a few kinds of bond are examined in naming a mode's motion, so it may also stretch others.", "The lines are at their harmonic, transverse frequencies. Stability away from Γ wasn't calculated. Intensities are areas, averaged over directions and for a mole of the formula as it's written. A relative one has the largest as 100, and is null where symmetry forbids the line. Brackets give the direction of the field that is absorbed. Only the main shares of the kinetic energy are given.", "The remaining notes are on the crystal's structure and ground state.", "r²SCAN puts Cu's and Ag's filled d levels too high, so such a compound's gap is typically 0.6 to 1.1 eV too narrow, and can close."], "structure": {"cell": {"a": 5.607, "c": 11.712}, "sites": [["Ag", "4d", 0, 0.5, 0.25], ["Cd", "2a", 0, 0, 0], ["Ge", "2b", 0, 0, 0.5], ["S", "8i", 0.2248, 0.2248, 0.3848]], "relaxed_in": "r²SCAN", "starting_structure": "a calculated one from the Alexandria database"}, "values": {"infrared_active_lines": 10, "strongest_line_cm-1": 354, "its_intensity_km_per_mol": 787, "total_intensity_km_per_mol": 2006, "highest_polar_longitudinal_frequency_cm-1": 392, "lines": [{"frequency_cm-1": 35, "symmetry": "E (⊥ c)", "relative_intensity": 0, "raman_active": true, "kinetic_energy": "Ag 47%, Cd 38%"}, {"frequency_cm-1": 49, "symmetry": "B1", "relative_intensity": null, "raman_active": true, "kinetic_energy": "Ag 91%"}, {"frequency_cm-1": 60, "symmetry": "E (⊥ c)", "relative_intensity": 0, "raman_active": true, "kinetic_energy": "Ag 85%"}, {"frequency_cm-1": 75, "symmetry": "B2 (∥ c)", "relative_intensity": 0, "raman_active": true, "kinetic_energy": "Cd 68%, Ge 16%"}, {"frequency_cm-1": 136, "symmetry": "B2 (∥ c)", "relative_intensity": 5, "raman_active": true, "kinetic_energy": "Ag 50%, Ge 28%, S 21%", "motion": "stretches Ag–S"}, {"frequency_cm-1": 139, "symmetry": "E (⊥ c)", "relative_intensity": 23, "raman_active": true, "kinetic_energy": "Cd 30%, Ge 28%, S 26%"}, {"frequency_cm-1": 215, "symmetry": "E (⊥ c)", "relative_intensity": 28, "raman_active": true, "kinetic_energy": "S 75%, Ge 16%", "motion": "bends GeS₄ groups"}, {"frequency_cm-1": 229, "symmetry": "A2", "relative_intensity": null, "raman_active": false, "kinetic_energy": "S 100%", "motion": "turns GeS₄ groups"}, {"frequency_cm-1": 247, "symmetry": "E (⊥ c)", "relative_intensity": 35, "raman_active": true, "kinetic_energy": "S 87%", "motion": "turns GeS₄ groups"}, {"frequency_cm-1": 271, "symmetry": "B2 (∥ c)", "relative_intensity": 20, "raman_active": true, "kinetic_energy": "S 80%", "motion": "bends GeS₄ groups"}, {"frequency_cm-1": 271, "symmetry": "B1", "relative_intensity": null, "raman_active": true, "kinetic_energy": "S 91%", "motion": "bends GeS₄ groups"}, {"frequency_cm-1": 276, "symmetry": "A1", "relative_intensity": null, "raman_active": true, "kinetic_energy": "S 100%", "motion": "bends GeS₄ groups"}, {"frequency_cm-1": 349, "symmetry": "A1", "relative_intensity": null, "raman_active": true, "kinetic_energy": "S 100%", "motion": "stretches Ge–S symmetrically"}, {"frequency_cm-1": 354, "symmetry": "E (⊥ c)", "relative_intensity": 100, "raman_active": true, "kinetic_energy": "S 71%, Ge 29%", "motion": "stretches Ge–S antisymmetrically"}, {"frequency_cm-1": 372, "symmetry": "B2 (∥ c)", "relative_intensity": 44, "raman_active": true, "kinetic_energy": "S 67%, Ge 33%", "motion": "stretches Ge–S antisymmetrically"}]}, "ground_state": {"method": "r²SCAN", "program": "dft", "energy_above_hull_meV_per_atom": 15, "magnetic_order": "none"}, "notes_on_the_results": {"notes": ["The Born charges, as means over directions and each element's atoms, are 1.09 for Ag, 2.31 for Cd, 2.94 for Ge and −1.86 for S. A line's dipole needn't follow from the mean Born charges, since their principal values run from 1.60 to 2.67 for Cd and from −2.84 to −1.21 for S.", "The remaining notes are on the crystal's structure and ground state.", "The crystal lies 15 meV per atom above another structure of this formula, one from the Materials Project in space group Pna2_1."]}, "run_times": {"this_property": ["r²SCAN DFPT Γ-point phonons, permittivity and Born charges with their ground state (8 atoms, 147 k-points, further k-points of its own for the field's response): 37 s on 16 vCPUs (AMD EPYC)."]}}